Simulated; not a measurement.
{"formula": "CdZnTeSe", "space_group": "R3m", "property": "surface energy and band edges", "of": {"face": "(0 1 -1 5)", "terminations": ["Se, with Cd at 0.33 Å beneath it as cut", "Zn, with Te at 0.35 Å beneath it as cut"]}, "method": {"name": "r²SCAN+rVV10 on a slab", "program": "dft"}, "notes": ["The cut breaks 2.5 Cd–Se (2.65 Å), 2.5 Cd–Te (2.81 Å) and 2.5 Zn–Te (2.64 Å) bonds per nm², for the two new faces together.", "The slab's two sides differ, so its energy and stress are their means, and any pair of numbers is in the order of the terminations.", "The slab is bare and stoichiometric. A learned potential (PET-OMat) chose its cut.", "The values leave out spin–orbit coupling.", "The remaining notes are on the crystal's structure and ground state.", "Without spin–orbit coupling, a narrow gap in r²SCAN+rVV10 of a compound of Sb, Te, Hg or Tl can be too wide as well as too narrow.", "With spin–orbit coupling a gap in r²SCAN+rVV10 is usually too narrow, so it needn't be nearer the real one than the gap without."], "caution": "Some of these results are doubtful; see the notes after them.", "values": {"mean_surface_energy_J_per_m2": null, "ionisation_energy_eV": null, "electron_affinity_eV": null}, "structure": {"cell": {"a": 4.308, "c": 21.078}, "sites": [["Cd", "3a", 0, 0, 0], ["Zn", "3a", 0, 0, 0.4918], ["Te", "3a", 0, 0, 0.8666], ["Se", "3a", 0, 0, 0.3761]], "relaxed_in": "r²SCAN+rVV10", "starting_structure": "a calculated one from the Alexandria database", "slab": {"atoms": 32, "thickness_A": 22.4, "surface_cell": {"a": 4.31, "b": 9.63, "gamma": 77.1}}}, "ground_state": {"method": "r²SCAN+rVV10", "program": "dft", "energy_above_hull_meV_per_atom": 32, "magnetic_order": "none"}, "notes_on_the_results": {"notes": ["As cut, the slab seems to have an electric field inside, from a polar cut or from charge that passes between its sides, and it wasn't relaxed. Another termination of this face needn't have one. Such a field tilts a slab's levels, and makes its energy depend on its thickness. So its figures are unreliable, and none is given as a value."], "on_the_method": {"known_error": "None applies, since it gives no value."}}, "run_times": {"this_property": ["The learned potential PET-OMat, first guess at the structure, which DFT may not use (4 atoms): 16 s on 4 vCPUs (AMD EPYC).", "The learned potential PET-OMat, screening and relaxations of candidate slabs, 4 runs (at most 128 atoms): from 52 s (1 face) to 2.7 min (12 faces) on 16 vCPUs (AMD EPYC), summing to 5.6 min.", "r²SCAN+rVV10 relaxation in a fixed cell, 6 runs (cell with vacuum): from 32 s (28 atoms, 9 k-points, 4 steps) to 4.1 min (80 atoms, 6 k-points, 7 steps) on 16 vCPUs (AMD EPYC), summing to 9.6 min.", "r²SCAN+rVV10 single point, 18 runs: from 23 s (28 atoms, 10 k-points, cell with vacuum) to 5.0 min (80 atoms, 14 k-points, cell with vacuum) on 16 vCPUs (AMD EPYC), summing to 32 min.", "r²SCAN+rVV10 single point, 9 runs: from 13 s (4 atoms, 108 k-points) to 2.9 min (4 atoms, 1,872 k-points) on 4 vCPUs (AMD EPYC), summing to 8.2 min.", "r²SCAN+rVV10 single point with band energies, 3 runs (cell with vacuum): from 1.7 min (40 atoms, 10 k-points, bands at 21 k-points) to 7.3 min (80 atoms, 14 k-points, bands at 15 k-points) on 16 vCPUs (AMD EPYC), summing to 11 min.", "r²SCAN+rVV10 single point with band energies, 2 runs (4 atoms, bands at 1 k-point): 9 s (64 k-points) and 12 s (196 k-points) on 4 vCPUs (AMD EPYC).", "HSE06 single point (4 atoms, 196 k-points): 17 s on 16 vCPUs (AMD EPYC).", "HSE06 single point, 2 runs (28 atoms, cell with vacuum): 8.3 min (4 k-points) and 10 min (3 k-points) on 16 vCPUs (AMD EPYC).", "HSE06 single point (56 atoms, 4 k-points, cell with vacuum): 46 min on 32 vCPUs (AMD EPYC).", "Together these used 46 vCPU-hours.", "These runs were for 7 cuts of its faces together."]}}